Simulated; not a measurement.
{"formula": "ScTa5C5", "space_group": "C2/m", "property": "plasma frequency and Fermi velocity", "method": {"name": "r²SCAN", "program": "The DFT code and BoltzTraP2 26.3.1", "known_error": "In our tests on 28 metals, its plasma frequencies missed the measured ones by 13% in the median and were mostly too high, most of all in the magnets Fe and FeSn, at 1.7 and 2.6 times the measured."}, "notes": ["BoltzTraP2 interpolated the bands from 3644 irreducible k-points. The sums over the Fermi surface are at 300 K, without spin–orbit coupling. The plasma frequency is Drude's, unscreened. All electrons are taken to have one mean free path λ, which isn't calculated. Correlations that make electrons heavier are left out."], "structure": {"cell": {"a": 9.923, "b": 4.494, "c": 6.274, "beta": 108.54}, "sites": [["Sc", "2a", 0, 0, 0], ["Ta", "2c", 0, 0, 0.5], ["Ta", "4i", 0.3304, 0, 0.1608], ["Ta", "4i", 0.331, 0, 0.6696], ["C", "2b", 0, 0.5, 0], ["C", "4i", 0.1684, 0, 0.3389], ["C", "4i", 0.1718, 0, 0.8318]], "relaxed_in": "r²SCAN", "starting_structure": "a calculated one from the Alexandria database"}, "values": {"plasma_frequency_eV": 3.53, "rms_fermi_velocity_1e5_m_per_s": 4.66, "resistivity_times_mean_free_path_1e-16_ohm_m2": 20.0, "lowest_plasma_frequency_eV": 3.27, "highest_plasma_frequency_eV": 3.8, "resistivity_times_mean_free_path_along_best_axis_1e-16_ohm_m2": 17.4, "resistivity_times_mean_free_path_along_worst_axis_1e-16_ohm_m2": 24.1}, "ground_state": {"method": "r²SCAN", "program": "dft", "energy_above_hull_meV_per_atom": 28, "magnetic_order": "none"}, "notes_on_the_results": {"notes": ["The plasma frequency is 3.80 eV at 3° from c, 3.50 at 3° from the normal to the bc plane and 3.27 along b, with a root mean square of 3.53. On their own k-mesh, these sums have 0.26 states per eV and atom at the Fermi level.", "The resistivity times λ is 17.4 × 10⁻¹⁶ Ω m² at 6° from c, 19.7 at 6° from the normal to the bc plane and 24.1 along b, with a harmonic mean of 20.0."]}, "run_times": {"this_property": ["r²SCAN single point with band energies, 8 runs (11 atoms, 405 k-points): from 11 s (bands at 164 k-points) to 26 s (bands at 1,822 k-points) on 16 vCPUs (AMD EPYC), summing to 2.4 min.", "BoltzTraP2, band interpolation and Boltzmann transport, 3 runs (11 atoms, 5 bands): from 5 s (164 irreducible k-points) to 10 s (1,171 irreducible k-points) on 4 vCPUs (AMD EPYC), summing to 21 s.", "BoltzTraP2, band interpolation and Boltzmann transport (11 atoms, 5 bands, 3,644 irreducible k-points): 33 s on 32 vCPUs (AMD EPYC).", "Together these used 57 vCPU-minutes."]}}